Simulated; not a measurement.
{"formula": "PdTe2", "space_group": "Cmc2_1", "property": "relaxed structure and formation energy", "method": {"name": "r²SCAN+rVV10", "program": "dft", "known_error": "On layered crystals in our tests, it missed measured formation enthalpies by 0.08 eV per atom and volumes by 1.9% on average. Its competing phases and elements may have used any of our builds. Put on one zero, their energies agreed within 0.13 meV per atom in nine of ten, but about one magnetic run in fifty ended in another state."}, "notes": ["The values with spin–orbit coupling rest on a further run, with no atom moved. All the others leave it out.", "The hull is built from a list of measured and predicted phases of these elements, in the same method. Most of those were relaxed by a learned potential and then loosely by DFT, which in a few left the potential's cell as it was.", "In our tests the cohesive energies of 22 transition metals missed by 0.4 eV per atom on average, and a compound carries its elements' errors in proportion.", "The states at the Fermi level are averaged over about 0.1 eV.", "A label such as Te1 counts that element's sites, in the structure's order.", "The formation energy is relative to fcc Pd (ferromagnetic in r²SCAN+rVV10, unlike the real metal; the moments lower that metal by about 10 meV per Pd atom) and trigonal Te."], "caution": "Some of these results are doubtful; see the notes after them.", "values": {"formation_energy_eV_per_atom": -0.316, "energy_above_hull_meV_per_atom": 33, "cohesive_energy_eV_per_atom": 3.47, "band_gap_eV": 0.0, "states_at_fermi_level_per_eV_per_atom": 0.45, "unenhanced_sommerfeld_coefficient_mJ_per_K2_per_mol_of_atoms": 1.06, "density_g_per_cm3": 7.81, "volume_Å3_per_atom": 25.61, "magnetic_order": "none", "formation_energy_with_spin_orbit_eV_per_atom": -0.314, "band_gap_with_spin_orbit_eV": 0.0, "states_at_fermi_level_with_spin_orbit_per_eV_per_atom": 0.49, "dimensions_of_bonding": 2, "is_polar": true, "nearest_neighbours_Å": {"Pd–Te": 2.7}, "neighbours": {"Pd": "6 Te at 2.70 Å [PdTe₆ octahedron, angles 84 to 96°]", "Te1": "3 Pd at 2.70 Å", "Te2": "3 Pd at 2.70 Å"}, "lowest_mixture_of_other_formulas": [{"formula": "Pd3Te8", "space_group": "R-3", "share_of_atoms": 0.524, "formation_energy_eV_per_atom": -0.253, "structure_is_from": "Alexandria"}, {"formula": "Pd2Te3", "space_group": "P-3m1", "share_of_atoms": 0.476, "formation_energy_eV_per_atom": -0.347, "structure_is_from": "OQMD"}], "energy_above_that_mixture_meV_per_atom": -18}, "measured": ["Measured on Te2Pd (P-3m1): Sommerfeld coefficient 2 mJ/(K² mol of atoms) (from 0.4 to 3 K, from the normal state's heat capacity, on a single crystal).", "Measured on PdTe2 (C6, P-3m1): band gap 0 eV (a metal, no gap).", "Measured on Te2Pd (P-3m1): band gap 0 eV (a metal, no gap).", "Measured on PdTe2 (Cd(OH)2 (C6) type, P-3m1): density 8.33 g/cm³ (single crystal, pycnometry).", "Measured on PdTe2 (CdI2 type, P-3m1): density 8.29 g/cm³ (polycrystal).", "Measured on PdTe2 (P-3m1): formation enthalpy -75.75 kJ/mol (298.15 K, solution calorimetry).", "Measured on PdTe2 (P-3m1): formation enthalpy -75.75 kJ/mol, or -0.2617 eV/atom (298.15 K, solution calorimetry).", "Measured on Te2Pd (P-3m1): volume 23.90 Å³/atom (113 K, diffraction)."], "structure": {"cell": {"a": 4.011, "b": 6.955, "c": 11.019}, "sites": [["Pd", "4a", 0, 0.1643, 0], ["Te", "4a", 0, 0.1691, 0.3747], ["Te", "4a", 0, 0.5024, 0.6256]], "relaxed_in": "r²SCAN+rVV10", "before_relaxation": {"source": "a calculated one from the Open Quantum Materials Database", "space_group": "Cmc2_1", "cell": {"a": 4, "b": 7.057, "c": 11.041}, "sites": [["Pd", "4a", 0, 0.2169, 0], ["Te", "4a", 0, 0.1084, 0.3735], ["Te", "4a", 0, 0.4571, 0.6271]]}}, "notes_on_the_results": {"notes": ["DFT reaches this structure both by itself and after a learned potential has taken the relaxation's first steps. No distortion of lower symmetry was looked for, except any that an order of spins or orbitals brings, so the crystal may be unstable against one.", "The crystal's relaxation moved far from the starting structure.", "The crystal's structure is within 0.1 Å of space group P6_3mc.", "Through its 6 Te, Pd shares edges with 6 Pd.", "The strongest bonds, judged by their lengths, form layers, and the shortest contact between those is Te–Te at 3.57 Å.", "The crystal lies 33 meV per atom above another structure of this formula, a measured one (COD 2004955) in space group P-3m1. That structure has a formation energy of −0.349 eV per atom and 24.4 Å³ per atom, and is listed with 3 atoms in its primitive cell. On its own mesh of k-points, that structure's gap is zero in r²SCAN+rVV10.", "No lower state came from starting with parallel spins."]}, "run_times": {"relaxation_and_ground_state": ["The learned potential PET-MAD, first guess at the structure, which DFT may not use (6 atoms): 11 s on 4 vCPUs (AMD EPYC).", "r²SCAN+rVV10 single point, 5 runs (6 atoms): from 13 s (252 k-points, light settings) to 24 s (252 k-points, spin-polarised, light settings) on 4 vCPUs (AMD EPYC), summing to 84 s.", "r²SCAN+rVV10 relaxation, 3 runs (6 atoms): from 15 s (288 k-points, 7 steps) to 21 s (576 k-points, 6 steps) on 16 vCPUs (AMD EPYC), summing to 55 s.", "r²SCAN+rVV10 relaxation (6 atoms, 96 k-points, 7 steps): 27 s on 4 vCPUs (AMD EPYC).", "r²SCAN+rVV10 single point with band energies (6 atoms, 300 k-points, bands at 264 k-points): 11 s on 16 vCPUs (AMD EPYC).", "r²SCAN+rVV10 single point with density of states (6 atoms, 147 k-points, 1,176-point k-mesh for the density of states): 9 s on 16 vCPUs (AMD EPYC).", "r²SCAN+rVV10+SOC single point with density of states (6 atoms, 147 k-points, 1,176-point k-mesh for the density of states): 28 s on 16 vCPUs (AMD EPYC).", "Together these used 36 vCPU-minutes."]}}